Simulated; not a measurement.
{"formula": "PuVO5", "space_group": "C2/c", "property": "relaxed structure and formation energy", "method": {"name": "r²SCAN+U (U = 1 eV on Pu and 1 eV on V)", "program": "dft", "known_error": "On 18 oxides and halides of Np and Pu in our tests, each left out of the fit of its elements' energies, it missed measured formation enthalpies by 0.04 eV per atom on average, but, partly against estimated enthalpies, it put some halides 0.05 to 0.27 too low."}, "notes": ["A learned potential took the relaxation's first steps, and DFT finished it. No distortion of lower symmetry was looked for, except any that an order of spins or orbitals brings, so the crystal may be unstable against one.", "The values with spin–orbit coupling rest on a further run, with no atom moved and the spins started along c. All the others leave it out.", "The hull is built from a list of measured and predicted phases of these elements, in the same method. Most of those were relaxed by a learned potential and then loosely by DFT, which in a few left the potential's cell as it was.", "The energies of the metals with a U, and of O₂, F₂ and Cl₂, each have a shift that is fitted to measured formation enthalpies.", "The density takes Pu's mass number as 244.", "A label such as O1 counts that element's sites, in the structure's order.", "The formation energy is relative to Pu's fitted energy, V's fitted energy and O₂'s fitted energy.", "Our list of phases has no other structure of this formula, so none was compared.", "The moments on plutonium are the spins alone, without the orbital moment, which opposes the spin and is usually as large or larger. The real moments on plutonium, and their order, may be quite different, or they may vanish.", "Plutonium has no stable isotope, so this crystal is radioactive.", "The formation energy isn't corrected for spin–orbit coupling.", "In our tests on NpO₂ and PuO₂, the gap in r²SCAN+U was 0.9 to 1.4 eV too narrow (against the measured gaps in McCleskey et al., J. Appl. Phys. 113, 013515, 2013).", "r²SCAN+U can choose the wrong magnetic order, or give one to a crystal that really has none."], "caution": "Some of these results are doubtful; see the notes after them.", "structure": {"cell": {"a": 8.202, "b": 7.935, "c": 7.889, "beta": 119.58}, "sites": [["Pu", "4a", 0, 0, 0], ["V", "4e", 0, 0.3889, 0.25], ["O", "4e", 0, 0.9273, 0.25], ["O", "8f", -0.0148, 0.2632, 0.067], ["O", "8f", 0.1971, 0.5108, 0.3402]], "relaxed_in": "r²SCAN+U (U = 1 eV on Pu and 1 eV on V)", "before_relaxation": {"source": "a calculated one from the Alexandria database", "space_group": "C2/c", "cell": {"a": 8.088, "b": 8.58, "c": 7.952, "beta": 117.66}, "sites": [["Pu", "4a", 0, 0, 0], ["V", "4e", 0, 0.3629, 0.25], ["O", "4e", 0, 0.9387, 0.25], ["O", "8f", 0.0159, 0.2437, 0.0803], ["O", "8f", 0.1992, 0.4785, 0.3604]]}}, "values": {"formation_energy_eV_per_atom": -2.622, "energy_above_hull_meV_per_atom": 74, "band_gap_eV": 1.13, "gap_is_direct": false, "least_direct_gap_eV": 1.2, "density_g_per_cm3": 5.58, "volume_Å3_per_atom": 15.95, "magnetic_order": "ferromagnetic", "kind_of_order_is_decided_in_this_method": true, "net_moment_μB_per_formula_unit": 3.0, "band_gap_with_spin_orbit_eV": 1.12, "dimensions_of_bonding": 3, "is_polar": false, "nearest_neighbours_Å": {"V–O": 1.71, "Pu–O": 2.05}, "neighbours": {"Pu": "6 O (2 at 2.05, 2 at 2.16 and 2 at 2.17 Å) [PuO₆ octahedron]", "V": "4 O at 1.71 Å [VO₄ tetrahedron]", "O1": "2 Pu at 2.05 Å (147° apart)", "O2": "1 V at 1.71 Å and 1 Pu at 2.17 Å", "O3": "1 V at 1.71 Å and 1 Pu at 2.16 Å"}, "shortest_distances_of_other_pairs_Å": {"Pu–V": 3.66, "Pu–Pu": 3.94}, "lowest_mixture_of_other_formulas": [{"formula": "V2O5", "space_group": "P4/n", "share_of_atoms": 0.5, "formation_energy_eV_per_atom": -2.296, "structure_is_from": "our own calculations"}, {"formula": "PuO2", "space_group": "Fm-3m", "share_of_atoms": 0.429, "formation_energy_eV_per_atom": -3.613, "structure_is_from": "the Materials Project"}, {"formula": "O2", "share_of_atoms": 0.071}], "energy_above_that_mixture_meV_per_atom": 74}, "notes_on_the_results": {"notes": ["Through its 6 O, Pu shares corners with 2 Pu (Pu–O–Pu 147°) and 4 V. Through its 4 O, V shares corners with 4 Pu.", "The V₂O₅ in the mixture lies 11 meV per atom below a measured form, which is in space group Pmmn (COD 2020756).", "Occupations of the f and d shells' natural orbitals, out of 1 for each spin, with U = 1 eV on Pu and 1 eV on V: Pu, majority 0.98 × 2, 0.97, 0.40, 0.28, 0.25, 0.02 and minority 0.24, 0.18, 0.17, 0.08, 0.07, 0.06, 0.00; V, majority 0.35 × 2, 0.34, 0.31, 0.29 and minority 0.34 × 3, 0.29, 0.27. These 5f orbitals are found without spin–orbit coupling, which would mix them, so the real states are combinations of them.", "The electrons with a U may settle in several states, and this is the lowest that a search found in this cell.", "The band gap is indirect, from the zone-boundary point k = (0, 1, 0) to Γ. Both edges of the gap belong to the majority spin. The least direct gap within one spin lies at the zone-boundary point k = (0, 1, 0). Here k is in the reciprocal axes of the conventional cell."]}, "run_times": {"relaxation_and_ground_state": ["The learned potential PET-OMat, first guess at the structure, which DFT may not use (14 atoms): 7 s on 4 vCPUs (Intel Xeon).", "r²SCAN+U single point, 10 runs (14 atoms): from 34 s (32 k-points, spin-polarised, light settings) to 4.0 min (36 k-points, spin-polarised) on 4 vCPUs (Intel Xeon), summing to 13 min.", "r²SCAN+U single point, 18 runs (spin-polarised): from 32 s (28 atoms, 24 k-points, light settings) to 12 min (28 atoms, 192 k-points) on 16 vCPUs, summing to 48 min.", "r²SCAN+U single point (56 atoms, 96 k-points, spin-polarised): 12 min on 32 vCPUs (Intel Xeon).", "r²SCAN+U search for the lowest filling of the orbitals, 2 runs (14 atoms, 12 k-points, spin-polarised, light settings): 29 s to 4.5 min each on 4 vCPUs (Intel Xeon).", "r²SCAN+U relaxation, 5 runs (spin-polarised): from 34 s (14 atoms, 45 k-points, 2 steps) to 8.4 min (28 atoms, 3×3×3 k-mesh, 11 steps) on 16 vCPUs (Intel Xeon), summing to 21 min.", "r²SCAN+U single point with band energies, 3 runs (14 atoms, 384 k-points, spin-polarised): from 87 s (bands at 47 k-points) to 1.8 min (bands at 107 k-points) on 16 vCPUs (Intel Xeon), summing to 4.8 min.", "r²SCAN+U single point with band energies (14 atoms, 32 k-points, bands at 18 k-points, spin-polarised): 78 s on 4 vCPUs (Intel Xeon).", "r²SCAN+U+SOC single point with band energies (14 atoms, 32 k-points, bands at 18 k-points): 2.1 min on 16 vCPUs (Intel Xeon).", "Together these used 28 vCPU-hours."]}}